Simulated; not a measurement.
{"formula": "Mn5Si3", "space_group": "P6_3/mcm", "property": "relaxed structure and ground state", "method": {"name": "MS2", "program": "VASP 6.6.1", "in_general": "The crystal is relaxed with density functional theory in VASP, a plane-wave PAW code, using MS2, a meta-GGA functional, with spin. DFT starts from a learned potential's guess (PET-MAD or PET-OMat) where that lies near the starting structure, and from the starting structure too where the guess goes far. A few collinear magnetic orders are tried wherever a moment survives, and the relaxation keeps the starting symmetry unless such an order lowers it. All this is at 0 K, for perfectly ordered crystals, without zero-point energy, spin–orbit coupling, a Hubbard U or long-range dispersion forces. VASP gives the energies, forces and stresses, and our own optimiser moves the atoms and the cell, with the stress corrected for the finite cutoff. In our tests, runs on one structure settled in states up to 0.17 eV per atom apart, and volumes were up to 8% too small.", "caveats": ["In our tests on magnetic metals, MS2's runs in VASP on one structure settled in states up to 0.17 eV per atom apart."]}, "structure": {"cell": {"a": 6.795, "c": 4.692}, "sites": [["Mn", "4d", "1/3", "2/3", 0], ["Mn", "6g", 0.2374, 0, 0.25], ["Si", "6g", 0.6019, 0, 0.25]], "relaxed_in": "MS2", "starting_structure": "a measured one from the Crystallography Open Database", "before_relaxation": {"space_group": "P6_3/mcm", "cell": {"a": 6.91, "c": 4.814}, "sites": [["Mn", "4d", "1/3", "2/3", 0], ["Mn", "6g", 0.2358, 0, 0.25], ["Si", "6g", 0.5992, 0, 0.25]]}}, "values": {"volume_Å3_per_atom": 11.73, "density_g_per_cm3": 6.35, "formation_energy_eV_per_atom": -0.334, "band_gap_eV": 0.0, "magnetic_order": "ferrimagnetic", "net_spin_moment_μB_per_formula_unit": 0.93, "largest_atomic_spin_moment_μB": 3.14}, "measured": ["Measured at an unlisted temperature: a = 6.910 Å and c = 4.814 Å (Acta Chemica Scandinavica, 1960; COD 9016260). The relaxed volume is 5.8% smaller. In the measured cell, the relaxed fractional coordinates put every atom within 0.02 Å of its measured place."], "notes_on_the_results": {"notes": ["Relaxed Mn₅Si₃: space group P6_3/mcm, 16 atoms in the primitive cell, 11.73 Å³ per atom, 6.35 g/cm³", "Neighbours: Mn1 has 8 Mn (2 at 2.35 and 6 at 2.90 Å) and 6 Si at 2.39 Å. Mn2 has 5 Si (2 at 2.36, 1 at 2.48 and 2 at 2.59 Å) and 10 Mn (2 at 2.79, 4 at 2.85 and 4 at 2.90 Å). Si has 9 Mn at 2.36 to 2.59 Å and 2 Si at 2.72 Å.", "Formation energy: −0.334 eV per atom, from antiferromagnetic distorted δ-Mn (space group I4/mmm, not its usual form) and Si (space group Fd-3m).", "Magnetism: undecided, since the lowest states are too close to rank with confidence. One has opposed spins and no net moment, and the results here are for another, which is ferrimagnetic, with a net moment of 0.93 μB per formula unit (μ₀M = 0.116 T). Spins are opposed in 2/3 of the Mn2–Mn2 pairs at 2.79 Å and in 2/3 at 2.85 Å. The moments within atomic spheres, whose radii are about 0.4 of each atom's shortest bond and so grow with it, are Mn1 −0.41; Mn2 3.14 and −0.64; Si 0.00 and −0.04 μB.", "This is the lowest state found from 22 collinear starts (two more did not converge). On one structure close to the final one, rougher runs with fewer k-points give the states these energies in meV per magnetic atom, by the share of pairs that are opposed: 2/3 of Mn2–Mn2 at 2.79 Å and 1/3 at 2.85 Å (2.2 μB on only 3/5 of the Mn), −28; parallel (1.8 to 2.9 μB on Mn), 0; none of Mn2–Mn2 at 2.79 Å and all at 2.85 Å (2.6 μB on only 3/5 of the Mn), +0.9; this order (2/3 of Mn2–Mn2 at 2.79 Å, 2/3 at 2.85 Å and 1/3 of Mn1–Mn2 at 2.90 Å), +25. With each relaxed and with the full k-points, the best other state whose large spins aren't parallel (2/3 of Mn2–Mn2 at 2.79 Å, 2/3 at 2.85 Å and 2/3 of Mn1–Mn2 at 2.90 Å) lies 2.4 meV per magnetic atom higher. The list leaves out further states, from +32 up. The atoms that count as magnetic here are 3/5 of the Mn.", "This order strains the crystal by up to 0.8% and shifts atoms by up to 0.09 Å, which is averaged out in the structure above.", "Band gap (MS2): none, so it is a metal. Its electrons could fill whole bands, but these overlap the next by at least 0.73 eV. The density of states at the Fermi level, averaged over about 0.1 eV, is 0.29 per eV per atom. Its spin polarisation is 65%, in favour of the majority spin."]}, "run_times": {"this_calculation": ["VASP, MS2 single point, 10 runs (16 atoms, light settings): from 9.8 min (36 k-points, spin-polarised) to 23 min (175 k-points, spin-polarised) on 4 vCPUs, summing to 2.6 h.", "VASP, MS2 single point, 22 runs (spin-polarised): from 7.3 min (16 atoms, 175 k-points, light settings) to 5.9 h (16 atoms, 252 k-points) on 16 vCPUs, summing to 30 h.", "The learned potential PET-OMat, finite-difference Hessian to precondition DFT's relaxation, 8 runs: from 9 s (16 atoms) to 11 s (32 atoms) on 4 vCPUs (AMD EPYC), summing to 81 s.", "VASP, MS2 relaxation, 5 runs (16 atoms, spin-polarised): from 29 min (175 k-points, 5 steps) to 4.9 h (175 k-points, 11 steps) on 16 vCPUs, summing to 7.1 h.", "VASP, MS2 relaxation, 2 runs (32 atoms, spin-polarised, 7 steps): 1.8 h (100 k-points) and 5.9 h (60 k-points) on 32 vCPUs (AMD EPYC).", "VASP, MS2 single point, unfinished, 2 runs (32 atoms, spin-polarised, light settings): 6.0 h (144 k-points) and 6.0 h (126 k-points) on 16 vCPUs (AMD EPYC).", "VASP, MS2 relaxation, unfinished (16 atoms, 175 k-points, spin-polarised): 6.0 h on 16 vCPUs (AMD EPYC).", "VASP, MS2 single point with band energies, 2 runs (16 atoms, 252 k-points, bands at 118 k-points, spin-polarised): 4.6 h each on 16 vCPUs (AMD EPYC).", "Together these used 1283 vCPU-hours."]}}